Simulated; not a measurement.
{"formula": "Tl2ScPaTe4", "space_group": "P2/m", "property": "magnetic ground state among collinear orders", "method": {"name": "r²SCAN+rVV10", "program": "dft", "known_error": "On compounds of Ce, Yb and the actinides in our tests, it told rightly whether a magnet has a net moment or is an antiferromagnet in 29 of 41, and gave moments to 30 of 43 that have no magnetic order. Its competing phases and elements may have used any of our builds. Put on one zero, their energies agreed within 0.13 meV per atom in nine of ten, but about one magnetic run in fifty ended in another state."}, "notes": ["The moments are spins alone, and a site's is that within a sphere whose radius is about 0.4 of its atom's shortest bond.", "The values with spin–orbit coupling rest on a further run, with no atom moved and the spins started along c. All the others leave it out.", "The polarisation is averaged over about 0.1 eV.", "Few compounds of Pa have been made, so a missing competing phase is likelier than usual.", "A partly filled 5f shell has several states in r²SCAN, and a calculation can end in one that is up to 0.1 eV per atom above the lowest, with another gap and another ranking of the magnetic orders. In our tests, r²SCAN's volumes for metals with moments on uranium, plutonium or americium ran from 6% too small to 15% too large.", "r²SCAN+rVV10 can give a metal moments that are too large, or that the real one lacks, and can choose the wrong order."], "caution": "Some of these results are doubtful; see the notes after them.", "values": {"magnetic_order": "ferromagnetic", "kind_of_order_is_decided_in_this_method": false, "net_moment_μB_per_formula_unit": 2.0, "magnetisation_T": 0.089, "site_moments_μB": {"Sc": 0.2, "Pa": 1.34}, "spin_polarisation_at_fermi_level_percent": 99, "whole_band_gap_of_the_insulating_spin_eV": 0.93, "with_spin_orbit": {"sizes_of_spin_moments_μB": {"Sc": 0.21, "Pa": 1.2}, "net_spin_moment_μB_per_formula_unit": 1.9}, "without_it_on_the_same_k_points": {"sizes_of_spin_moments_μB": {"Sc": 0.19, "Pa": 1.35}, "net_spin_moment_μB_per_formula_unit": 2.0}, "list_of_orders": [{"order": "parallel spins", "energy_meV_per_magnetic_atom": 0}, {"order": "spins opposed in none of the Pa–Pa pairs at 4.24 Å, none at 7.50 Å and half at 8.59 Å", "energy_meV_per_magnetic_atom": 0.2}, {"order": "spins opposed in none of the Pa–Pa pairs at 4.24 Å, none at 7.50 Å and all at 8.59 Å", "energy_meV_per_magnetic_atom": 0.5}, {"order": "spins opposed in none of the Pa–Pa pairs at 4.24 Å, all at 7.50 Å and none at 8.59 Å", "energy_meV_per_magnetic_atom": 40}, {"order": "spins opposed in all of the Pa–Pa pairs at 4.24 Å, all at 7.50 Å and none at 8.59 Å", "energy_meV_per_magnetic_atom": 144}]}, "structure": {"cell": {"a": 7.498, "b": 4.241, "c": 8.586, "beta": 106.02}, "sites": [["Tl", "1a", 0, 0, 0], ["Tl", "1e", 0.5, 0.5, 0], ["Sc", "1f", 0, 0.5, 0.5], ["Pa", "1g", 0.5, 0, 0.5], ["Te", "2m", 0.2233, 0, 0.7085], ["Te", "2n", 0.2475, 0.5, 0.2807]], "relaxed_in": "r²SCAN+rVV10", "starting_structure": "a calculated one from the Alexandria database"}, "ground_state": {"method": "r²SCAN+rVV10", "program": "dft", "energy_above_hull_meV_per_atom": 37}, "notes_on_the_results": {"notes": ["By their coarse meshes of k-points, the list's energies can be several meV off.", "The moments on protactinium are the spins alone, without the orbital moment, which opposes the spin and is usually as large or larger. The real moments on protactinium, and their order, may be quite different, and in many such metals they vanish.", "The magnetic order is undecided, since the lowest states are too close to rank with confidence. One of them has opposed spins and no net moment, and the values are for another.", "This is the lowest state found from ten collinear starts. The list's distances and energies, per Pa, are from rougher runs with fewer k-points, on the structure relaxed from parallel spins. With the full k-points, and relaxed only where that promised a gain, the best other state of short period (spins opposed in none of the pairs at 4.24 Å, none at 7.50 Å and all at 8.59 Å) lies 0.7 meV per Pa higher. An order that turns over less often, as with two layers up and two down, or unevenly, as with one spin in four, lies closer to parallel spins, at +0.4 meV per Pa with the full k-points, but isn't counted as the best other state. The list leaves out further states, from +42 up.", "It is a half-metal, with its gap in the minority spin. DFT can miss strong correlation in the 5f bands of protactinium, so the real states at the Fermi level may be quite different.", "Spin–orbit coupling takes the ground state's density of states at the Fermi level from 0.33 to 0.45 per eV per atom."]}}